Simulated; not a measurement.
{"formula": "SrMnN2", "space_group": "P2_1/c", "property": "orbital make-up of the electronic states", "method": {"name": "r²SCAN, with Löwdin's projections of the states", "program": "our DFT code", "known_error": "In our tests on 61 crystals, our DFT code and VASP agreed within 0.05 eV on a centre and 1 point on a share nine times in ten, but another choice of orbitals often changes a share by 10 to 60% of itself, and typically moves a centre by 0.1 eV, or by 0.3 for an early metal's d and 0.7 for a metal's p."}, "notes": ["Our DFT code projects the states on free atoms' orbitals, made orthogonal by Löwdin's method, and our own script averages over energy, so counts and shares are approximate.", "A shell's centre is the mean energy of the middle 80% of its filled states, over all its element's atoms, and its marks are the means around their 10% and 90% points. Its count includes its share of the bonds, so a formally empty shell has one too.", "What a shell has below the lowest energy that is counted, as in the 2s bands of N, O and F, is left out, so its count can be short.", "Energies are from the valence-band top, and states are counted down to −12 eV. A shell may have gaps between its marks, so its centre is a mean and needn't be a level. Weight in a distant band can pull a mark far out, and the centre too.", "The shares of the highest filled and the lowest empty state are means over any states that are degenerate with them. Those within 0.3 eV can differ, since a flatter band nearby can outweigh that state.", "The rest of the states lies in shells that aren't named, such as most elements' outer s, or in no orbital, as between the atoms. Most metals' empty p shells aren't projected on, so their neighbours' counts and shares take in part of that weight.", "The empty d shell of Sr is projected on for the shares, and not for the counts.", "The d shell of Sr is wide enough to take in part of the neighbours' states, so its weight in the filled states can be too high.", "The remaining notes are on the crystal's structure and ground state.", "r²SCAN can choose the wrong magnetic order, or give one to a crystal that really has none."], "caution": "The crystal's structure or ground state is in some doubt; see the notes after the results.", "values": {"filled_shells": {"Mn 3d": {"electrons_per_atom": 5.2, "centre_eV": -3.72, "lower_mark_eV": -5.8, "upper_mark_eV": -0.8}, "N 2p": {"electrons_per_atom": 4.3, "centre_eV": -4.06, "lower_mark_eV": -5.7, "upper_mark_eV": -1.6}}, "shares_within_0.3_eV_of_the_valence_band_top_percent": {"Mn 3d": 52, "N 2p": 34, "Sr 4d": 7, "the rest": 6}, "shares_within_0.3_eV_of_the_conduction_band_bottom_percent": {"Mn 3d": 52, "N 2p": 33, "Sr 4d": 9, "the rest": 7}, "shares_of_the_highest_filled_state_percent": {"Mn 3d": 52, "N 2p": 36, "Sr 4d": 6, "the rest": 6}, "shares_of_the_lowest_empty_state_percent": {"Mn 3d": 52, "N 2p": 32, "Sr 4d": 8, "the rest": 8}}, "structure": {"cell": {"a": 6.028, "b": 7.492, "c": 5.522, "beta": 112.24}, "sites": [["Sr", "4e", 0.1597, 0.081, 0.3262], ["Mn", "4e", 0.3835, 0.6407, 0.4317], ["N", "4e", 0.2875, 0.0915, 0.9218], ["N", "4e", 0.2475, 0.712, 0.0885]], "relaxed_in": "r²SCAN", "starting_structure": "a calculated one from the Materials Project"}, "ground_state": {"method": "r²SCAN", "program": "our DFT code", "energy_above_hull_meV_per_atom": 31, "magnetic_order": "antiferromagnetic"}, "notes_on_the_results": {"notes": ["The remaining notes are on the crystal's structure and ground state.", "Calculated moments can open a gap as narrow as this crystal's in one that is really a metal, as r²SCAN's do in TaSe₂, though a real gap may also be wider."]}, "run_times": {"this_property": ["Our DFT code, r²SCAN single point with density of states, 2 runs (16 atoms, 144 k-points, 880-point k-mesh for the density of states, spin-polarised): 2.8 min each on 16 vCPUs (AMD EPYC).", "Of these, the runs added for the analysis of the shells (methods run: r²SCAN) used 45 vCPU-minutes.", "Of these, the runs added for the analysis of the band edges (methods run: r²SCAN) used 45 vCPU-minutes.", "A calculation may also rest on runs that weren't added for it."]}}